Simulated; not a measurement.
{"series": "surface segregation, as the face changes (dopant: Ga; crystal: Si; cover: none)", "what_changes": "the face", "about": "These values are gathered from the members' own records, and the series may have further members that aren't given here. A pair of members is compared in the methods that have both. The methods disagree on it if two put it in opposite orders, each by more than any stated margin, and it's otherwise too close to tell if one is within that margin. Signs are counted likewise. A percentage is null where the mean size is within the margin. Agreement between methods doesn't show that they're right.", "quantities": [{"quantity": "the segregation energy from a deep layer to the lowest site in the outermost layer of the atoms that it replaces, with any cover left in place, in eV", "methods_and_checks": ["Plane-wave PAW DFT on slabs in the DFT code, with no zero-point terms. The structures were relaxed with r²SCAN+rVV10, and any other method is a single point on those. This sort of step missed our check against measurements. Against 6 measured segregation enthalpies on Si(001) and Ge(001), r²SCAN+rVV10 was off by 0.29 eV on average (53% of their mean size), and too low in 4. On the same structures the error was 0.30 eV (53%) in HSE06-D3(BJ), 0.26 eV (47%) in rev-vdW-DF2, 0.28 eV (51%) in RPBE. Of 9 differences over 0.3 eV between those cases, r²SCAN+rVV10 had the right sign in 8, and was off by 0.39 eV (72%) on average. The references are all one laboratory's, from growth that may not have reached equilibrium, and no compound was checked. RPBE has no dispersion term, so can put a state that dispersion binds, as it does a large adsorbed molecule, far too high. The methods' agreement is therefore also counted without it. "], "members": [{"member": "(001)-2×1", "note": "Its own record lists a doubt. On a finer k-mesh, r²SCAN+rVV10 gives -1.21 eV. The program warned of one of its states in HSE06-D3(BJ).", "r²SCAN+rVV10": -1.23, "HSE06-D3(BJ)": -1.4, "rev-vdW-DF2": -1.05, "RPBE": -1.1}, {"member": "(001)-2×1 in a cell of four dimers", "note": "Its own record lists a doubt.", "r²SCAN+rVV10": -1.14, "HSE06-D3(BJ)": -1.37, "rev-vdW-DF2": -0.92, "RPBE": -0.91}, {"member": "(111)-2×2 with adatoms", "note": "Its own record lists a doubt. Its deep reference's carrier is trapped far from the dopant, so the value depends on that depth.", "r²SCAN+rVV10": -1.04, "HSE06-D3(BJ)": -1.19, "rev-vdW-DF2": -1.08, "RPBE": -1.13}], "agreement": {"margin": 0.03, "all methods but RPBE": {"on_each_member's_sign": {"agree": 3, "disagree": 0}, "on_each_pair's_order": {"agree": 0, "disagree": 1, "too_close_to_tell": 2}}, "all methods": {"on_each_member's_sign": {"agree": 3, "disagree": 0}, "on_each_pair's_order": {"agree": 0, "disagree": 1, "too_close_to_tell": 2}}, "HSE06-D3(BJ) against r²SCAN+rVV10": {"on_each_member's_sign": {"agree": 3, "disagree": 0}, "on_each_pair's_order": {"agree": 2, "disagree": 0, "too_close_to_tell": 1}, "mean_difference": -0.183, "mean_absolute_difference_as_percent_of_the_mean_size": 16.1, "mean_absolute_difference_in_changes_between_members_as_percent_of_their_mean_size": 42.1}, "rev-vdW-DF2 against r²SCAN+rVV10": {"on_each_member's_sign": {"agree": 3, "disagree": 0}, "on_each_pair's_order": {"agree": 1, "disagree": 1, "too_close_to_tell": 1}, "mean_difference": 0.12, "mean_absolute_difference_as_percent_of_the_mean_size": 12.9, "mean_absolute_difference_in_changes_between_members_as_percent_of_their_mean_size": 136.8}, "RPBE against r²SCAN+rVV10": {"on_each_member's_sign": {"agree": 3, "disagree": 0}, "on_each_pair's_order": {"agree": 1, "disagree": 1, "too_close_to_tell": 1}, "mean_difference": 0.09, "mean_absolute_difference_as_percent_of_the_mean_size": 13.2, "mean_absolute_difference_in_changes_between_members_as_percent_of_their_mean_size": 168.4}}}, {"quantity": "the segregation energy from a deep layer to the lowest site in the second outermost layer of the atoms that it replaces, with any cover left in place, in eV", "methods_and_checks": ["Plane-wave PAW DFT on slabs in the DFT code, with no zero-point terms. The structures were relaxed with r²SCAN+rVV10, and any other method is a single point on those. This sort of step missed our check against measurements. Against 6 measured segregation enthalpies on Si(001) and Ge(001), r²SCAN+rVV10 was off by 0.29 eV on average (53% of their mean size), and too low in 4. On the same structures the error was 0.30 eV (53%) in HSE06-D3(BJ), 0.26 eV (47%) in rev-vdW-DF2, 0.28 eV (51%) in RPBE. Of 9 differences over 0.3 eV between those cases, r²SCAN+rVV10 had the right sign in 8, and was off by 0.39 eV (72%) on average. The references are all one laboratory's, from growth that may not have reached equilibrium, and no compound was checked. RPBE has no dispersion term, so can put a state that dispersion binds, as it does a large adsorbed molecule, far too high. The methods' agreement is therefore also counted without it. "], "members": [{"member": "(001)-2×1", "note": "Its own record lists a doubt. On a finer k-mesh, r²SCAN+rVV10 gives -0.6 eV. The program warned of one of its states in HSE06-D3(BJ).", "r²SCAN+rVV10": -0.63, "HSE06-D3(BJ)": -0.8, "rev-vdW-DF2": -0.5, "RPBE": -0.49}, {"member": "(001)-2×1 in a cell of four dimers", "note": "Its own record lists a doubt.", "r²SCAN+rVV10": -0.54, "HSE06-D3(BJ)": -0.72, "rev-vdW-DF2": -0.38, "RPBE": -0.36}, {"member": "(111)-2×2 with adatoms", "note": "Its own record lists a doubt. Its deep reference's carrier is trapped far from the dopant, so the value depends on that depth.", "r²SCAN+rVV10": -0.69, "HSE06-D3(BJ)": -0.83, "rev-vdW-DF2": -0.64, "RPBE": -0.67}], "agreement": {"margin": 0.03, "all methods but RPBE": {"on_each_member's_sign": {"agree": 3, "disagree": 0}, "on_each_pair's_order": {"agree": 2, "disagree": 0, "too_close_to_tell": 1}}, "all methods": {"on_each_member's_sign": {"agree": 3, "disagree": 0}, "on_each_pair's_order": {"agree": 2, "disagree": 0, "too_close_to_tell": 1}}, "HSE06-D3(BJ) against r²SCAN+rVV10": {"on_each_member's_sign": {"agree": 3, "disagree": 0}, "on_each_pair's_order": {"agree": 2, "disagree": 0, "too_close_to_tell": 1}, "mean_difference": -0.163, "mean_absolute_difference_as_percent_of_the_mean_size": 26.3, "mean_absolute_difference_in_changes_between_members_as_percent_of_their_mean_size": 26.7}, "rev-vdW-DF2 against r²SCAN+rVV10": {"on_each_member's_sign": {"agree": 3, "disagree": 0}, "on_each_pair's_order": {"agree": 3, "disagree": 0}, "mean_difference": 0.113, "mean_absolute_difference_as_percent_of_the_mean_size": 18.3, "mean_absolute_difference_in_changes_between_members_as_percent_of_their_mean_size": 73.3}, "RPBE against r²SCAN+rVV10": {"on_each_member's_sign": {"agree": 3, "disagree": 0}, "on_each_pair's_order": {"agree": 3, "disagree": 0}, "mean_difference": 0.113, "mean_absolute_difference_as_percent_of_the_mean_size": 18.3, "mean_absolute_difference_in_changes_between_members_as_percent_of_their_mean_size": 106.7}}}]}